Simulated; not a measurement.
{"formula": "BaAgF4", "space_group": "I4/mcm", "property": "Bader charges", "method": {"name": "r²SCAN, with Bader's analysis of the density", "program": "our DFT code", "known_error": "In our tests on over 100 crystals, our DFT code's and VASP's mean charges of an element differed by 0.01 e in the median, and by about 0.3 e at most, in perchlorates, where our DFT code's match a calculation with all the electrons."}, "notes": ["A Bader charge is not an oxidation state: in a salt it's usually smaller, and in an alloy it also counts how the atoms share the space.", "Our own script averages the atoms' charges, and gives any maximum of the density on a bond between two like atoms of a non-metal or metalloid to those atoms.", "The remaining notes are on the crystal's structure and ground state.", "r²SCAN can choose the wrong magnetic order, or give one to a crystal that really has none."], "caution": "The crystal's structure or ground state is in some doubt; see the notes after the results.", "values": {"mean_charges_e": {"Ag": 1.24, "Ba": 1.74, "F": -0.74}, "mean_basin_volumes_Å3": {"Ag": 17.6, "Ba": 23.6, "F": 15.7}}, "structure": {"cell": {"a": 6.078, "c": 11.474}, "sites": [["Ag", "4d", 0, 0.5, 0], ["Ba", "4a", 0, 0, 0.25], ["F", "16l", 0.1766, 0.6766, 0.125]], "relaxed_in": "r²SCAN", "starting_structure": "a calculated one, made by putting other elements into a structure from the Materials Project or the Crystallography Open Database and relaxing it with the learned potential PET-OMat"}, "ground_state": {"method": "r²SCAN", "program": "our DFT code", "energy_above_hull_meV_per_atom": 0, "magnetic_order": "antiferromagnetic"}, "notes_on_the_results": {"notes": ["The remaining notes are on the crystal's structure and ground state.", "Without a U, the gap in r²SCAN of a compound with moments on an open d shell can be several times too narrow."]}, "run_times": {"this_property": ["Our DFT code, r²SCAN single point with Bader charges (24 atoms, 100 k-points, spin-polarised): 35 s on 16 vCPUs (AMD EPYC)."]}}